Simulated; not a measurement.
{"material": "amorphous Si₅₂Sr₃₅Ca₁₃ oxide", "family": "silicate glasses and oxynitrides", "design": {"base": "Si", "second": "Sr", "second_percent": 35, "third": "Ca", "third_percent": 13, "fourth": null, "fourth_percent": 0, "nitrogen": 0}, "nominal_atomic_percent": {"Ca": 5.16, "O": 60.32, "Si": 20.63, "Sr": 13.89}, "method": "One cell of this glass, which learned potentials quenched from the melt and DFT then relaxed. One cell's values scatter about the glass's. Springs kept the hot anions from pairing. So fast a quench leaves more disorder than a real glass has, and the composition may really crystallise or unmix. VASP then calculated the cells in r²SCAN+rVV10 at one k-point, without spin. A cell counts as relaxed if no force is over 0.15 eV/Å. A learned potential proposes how the ions follow a strain or a field, and directions in which it slides are pinned. That can leave one cell's modulus a fifth too high. The moduli are Voigt's averages, an upper bound. Neighbours are counted within 1.32 times the cation's usual distance to its three nearest anions, and their means are over the cations. The mean bond length averages each kind of bond's median. The formation energy is from the elements' crystals and molecules, whose runs had their own cutoff and k-meshes, with no correction. The electrons' responses are plain r²SCAN's. The spectrum is of independent electrons on a finer mesh, with the empty bands raised by HSE06's shift. Tauc's line is fitted where α is 30,000 to 200,000 per cm, and no gap is given where it ends well below the cells' lowest transitions. The index is at 633 nm, from ε∞ in a finite field, with that spectrum's dispersion.", "check_against_measurements": {"summary": "Against measurements on dense films and bulk glasses of oxides and oxynitrides, this method's mean error, and its root-mean-square error in a change, were: density 1% low and 5% (45 cases); Young's modulus 18% low and 21% (29 cases); index 1% high and 3% (34 cases); dielectric constant κ 3% low and 37% (76 cases); Tauc gap 13% low and 23% (31 cases, and 1 with no value). Over amorphous materials of all sorts, they were 1% high and 2% for 50 bond lengths, and 1% high and 13% for 53 coordination numbers. No formation energy or thermal conductivity was compared.", "properties": {"density": {"bar": "met", "least_change_taken_as_resolved": "12%"}, "Young's modulus": {"bar": "missed, with an error in a change of 21% (23% among films), against a bar of 11% and 64% for predicting no change", "least_change_taken_as_resolved": "26%"}, "refractive index": {"bar": "missed, with an error in a change of 4.1% among films, against a bar of 3.5% and 19% for predicting no change", "least_change_taken_as_resolved": "7%"}, "dielectric constant κ": {"bar": "missed, with an error in a change of 37% (45% among films), against a bar of 15% and 90% for predicting no change", "least_change_taken_as_resolved": "57%"}, "Tauc gap": {"bar": "missed, with an error in a change of 23%, against a bar of 9% and 39% for predicting no change", "least_change_taken_as_resolved": "26%"}, "mean bond length": {"bar": "missed, with an error in a change of 2.7% among films, against a bar of 2% and 22% for predicting no change", "least_change_taken_as_resolved": "4%"}, "mean coordination number": {"bar": "missed, with an error in a change of 13% (15% among films), against a bar of 10% and 69% for predicting no change", "least_change_taken_as_resolved": "17%"}}}, "atoms_in_the_cell": {"Ca": 5, "O": 61, "Si": 21, "Sr": 14}, "density_g_per_cm3": 3.228, "youngs_modulus_gpa": 67.166, "mean_coordination": 5.25, "mean_bond_length_angstrom": 2.173, "formation_energy_ev_per_atom": -3.184, "static_dielectric_constant": 8.082, "refractive_index": 1.607, "tauc_gap_ev": 6.145, "bulk_modulus_gpa": 47.643, "shear_modulus_gpa": 26.547, "electronic_dielectric_constant": 2.543, "hse06_gap_between_levels_at_gamma_ev": 5.358, "failures": [], "structure_from_the_learned_potential": {"cubic_cell_side_angstrom": 11.59, "positions_angstrom": {"Ca": [[2.47, 8.625, 2.044], [7.852, 7.353, 9.902], [9.993, 2.866, 2.142], [2.828, 0.278, 5.55], [7.93, 8.029, 3.83]], "O": [[1.6, 7.698, 6.387], [3.544, 2.023, 7.325], [10.235, 7.263, 2.867], [2.574, 5.052, 10.843], [2.92, 0.953, 2.796], [3.649, 9.724, 10.392], [8.097, 0.609, 11.013], [5.896, 2.458, 4.658], [1.882, 7.474, 3.829], [3.086, 3.55, 3.119], [6.009, 3.25, 9.233], [11.459, 8.98, 4.505], [5.637, 3.598, 2.312], [10.369, 2.006, 11.548], [4.226, 7.551, 9.116], [10.214, 4.165, 4.558], [7.893, 2.41, 2.878], [6.489, 6.691, 5.05], [0.285, 8.799, 9.363], [3.962, 5.34, 1.507], [1.741, 11.544, 11.137], [10.278, 10.228, 7.854], [9.691, 7.528, 8.212], [4.566, 7.831, 2.962], [9.438, 9.097, 10.202], [2.069, 11.459, 7.837], [11.407, 5.98, 6.108], [6.09, 9.674, 4.411], [5.631, 0.984, 2.363], [8.922, 7.138, 0.521], [10.307, 5.022, 1.551], [8.138, 2.758, 6.749], [1.771, 5.418, 7.916], [0.781, 2.701, 2.26], [9.437, 2.037, 9.072], [4.689, 11.07, 6.346], [7.23, 7.046, 7.603], [4.73, 6.088, 6.767], [3.784, 7.455, 0.119], [0.204, 9.119, 1.774], [2.046, 5.139, 5.353], [10.488, 3.763, 7.255], [1.606, 6.601, 1.192], [4.231, 11.586, 0.51], [1.547, 1.973, 4.74], [7.256, 10.902, 6.413], [2.278, 9.819, 5.166], [7.975, 5.957, 2.689], [6.644, 9.042, 2.043], [3.871, 0.675, 9.666], [3.751, 2.755, 0.624], [9.44, 9.768, 3.037], [4.211, 10.331, 2.693], [8.422, 4.448, 8.819], [8.838, 8.311, 5.812], [8.937, 5.689, 6.311], [5.487, 8.669, 6.669], [6.641, 5.498, 10.53], [7.95, 3.18, 11.018], [1.587, 2.08, 9.087], [6.084, 8.493, 10.864]], "Si": [[9.001, 1.907, 10.706], [5.93, 10.124, 5.999], [10.771, 8.863, 2.983], [4.54, 8.308, 10.46], [6.325, 2.28, 3.135], [2.795, 1.176, 8.473], [9.315, 6.252, 1.832], [2.892, 6.062, 0.414], [7.194, 4.149, 9.875], [5.385, 9.2, 3.021], [1.98, 2.288, 3.244], [1.406, 8.523, 4.944], [10.294, 4.838, 5.997], [5.945, 7.087, 6.526], [4.086, 3.728, 1.816], [9.07, 3.203, 7.948], [10.354, 8.963, 8.842], [1.411, 6.068, 6.523], [4.203, 0.255, 2.111], [8.739, 7.204, 6.924], [3.249, 11.242, 10.829]], "Sr": [[6.176, 6.674, 1.122], [6.034, 1.58, 6.949], [5.805, 1.742, 11.176], [9.504, 10.575, 5.667], [3.073, 9.187, 7.691], [0.029, 0.003, 9.4], [11.376, 7.633, 11.404], [8.293, 10.013, 0.575], [4.036, 5.134, 8.851], [1.391, 3.2, 6.831], [4.041, 5.939, 4.371], [0.556, 5.43, 3.257], [1.346, 2.799, 11.377], [7.633, 4.366, 4.671]]}}, "structure_relaxed_by_dft": {"cubic_cell_side_angstrom": 11.547, "positions_angstrom": {"Ca": [[2.467, 8.594, 2.031], [7.841, 7.361, 9.854], [9.955, 2.914, 2.136], [2.833, 0.287, 5.534], [7.886, 7.996, 3.806]], "O": [[1.542, 7.679, 6.362], [3.533, 2.063, 7.318], [10.185, 7.234, 2.878], [2.574, 5.019, 10.805], [2.874, 0.976, 2.749], [3.626, 9.674, 10.3], [8.103, 0.594, 10.971], [5.864, 2.349, 4.648], [1.873, 7.455, 3.813], [3.12, 3.559, 3.111], [6.002, 3.234, 9.227], [11.409, 8.974, 4.482], [5.669, 3.588, 2.353], [10.367, 2.018, 11.501], [4.185, 7.476, 9.06], [10.131, 4.125, 4.489], [7.896, 2.331, 2.883], [6.466, 6.67, 5.027], [0.384, 8.693, 9.256], [4.004, 5.323, 1.483], [1.698, 11.471, 11.069], [10.31, 10.177, 7.786], [9.686, 7.484, 8.157], [4.545, 7.816, 2.954], [9.508, 9.067, 10.143], [2.015, 11.466, 7.798], [11.352, 5.931, 6.025], [6.052, 9.653, 4.439], [5.604, 0.973, 2.303], [8.869, 7.183, 0.534], [10.288, 5.05, 1.474], [8.072, 2.765, 6.727], [1.72, 5.407, 7.899], [0.783, 2.784, 2.278], [9.4, 2.037, 9.038], [4.641, 11.021, 6.401], [7.207, 7.032, 7.578], [4.745, 5.963, 6.736], [3.783, 7.436, 0.112], [0.194, 9.068, 1.749], [2.05, 5.123, 5.339], [10.434, 3.735, 7.199], [1.627, 6.564, 1.209], [4.181, 11.501, 0.499], [1.576, 2.005, 4.742], [7.202, 10.791, 6.504], [2.284, 9.792, 5.152], [7.941, 5.915, 2.665], [6.612, 9.051, 2.049], [3.847, 0.673, 9.626], [3.796, 2.729, 0.626], [9.382, 9.731, 3.015], [4.172, 10.316, 2.725], [8.407, 4.451, 8.808], [8.809, 8.277, 5.769], [8.881, 5.652, 6.268], [5.388, 8.586, 6.656], [6.635, 5.508, 10.512], [7.935, 3.174, 11.008], [1.575, 2.113, 9.083], [6.065, 8.473, 10.784]], "Si": [[8.988, 1.91, 10.681], [5.864, 10.052, 6.044], [10.721, 8.834, 2.968], [4.521, 8.262, 10.385], [6.325, 2.219, 3.129], [2.77, 1.204, 8.45], [9.276, 6.251, 1.813], [2.91, 6.037, 0.412], [7.178, 4.149, 9.87], [5.355, 9.193, 3.038], [1.986, 2.325, 3.24], [1.393, 8.511, 4.923], [10.229, 4.797, 5.93], [5.908, 7.028, 6.514], [4.132, 3.716, 1.812], [9.021, 3.203, 7.917], [10.404, 8.906, 8.766], [1.384, 6.05, 6.495], [4.16, 0.26, 2.09], [8.71, 7.17, 6.883], [3.211, 11.179, 10.765]], "Sr": [[6.156, 6.693, 1.114], [5.995, 1.553, 6.961], [5.805, 1.664, 11.113], [9.408, 10.554, 5.647], [2.929, 9.147, 7.735], [11.514, 0.064, 9.385], [11.356, 7.559, 11.335], [8.317, 9.961, 0.588], [4.004, 5.047, 8.807], [1.366, 3.198, 6.821], [4.021, 5.916, 4.338], [0.553, 5.426, 3.241], [1.353, 2.822, 11.358], [7.53, 4.348, 4.652]]}}, "run_times": ["melt and quench on the learned potential PET-MAD-S 1.6 (with VASP's single points, to correct its pressure), 6 runs (98 to 103 atoms): 4,469 to 6,428 s each on 4 vCPUs (AMD EPYC).", "r²SCAN+rVV10 relaxation in VASP, 6 runs (98 to 103 atoms): 410 to 1,297 s each on 16 vCPUs (AMD EPYC).", "r²SCAN response to a field in VASP, 4 runs (98 to 101 atoms): 1,320 to 2,485 s each on 16 vCPUs (AMD EPYC, Intel Xeon).", "r²SCAN+rVV10 force constants in VASP, 4 runs (98 to 101 atoms): 682 to 1,134 s each on 16 vCPUs (AMD EPYC).", "r²SCAN+rVV10 elastic constants in VASP, 5 runs (98 to 101 atoms): 797 to 1,957 s each on 16 vCPUs (AMD EPYC).", "HSE06 levels in VASP, 4 runs (98 to 101 atoms): 187 to 244 s each on 16 vCPUs (AMD EPYC, Intel Xeon).", "r²SCAN optical spectrum in VASP, 4 runs (98 to 101 atoms): 752 to 1,044 s each on 16 vCPUs (AMD EPYC, Intel Xeon).", "r²SCAN+rVV10 elastic constants in VASP, with no result: 1,032 s on 16 vCPUs (AMD EPYC)."]}